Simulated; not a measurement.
{"formula": "CuAgAu4", "space_group": "C2/m", "property": "plasma frequency and Fermi velocity", "method": {"name": "r²SCAN", "program": "The DFT code and BoltzTraP2 26.3.1", "known_error": "In our tests on 28 metals, its plasma frequencies missed the measured ones by 13% in the median and were mostly too high, most of all in the magnets Fe and FeSn, at 1.7 and 2.6 times the measured."}, "notes": ["BoltzTraP2 interpolated the bands from 12178 irreducible k-points. The sums over the Fermi surface are at 300 K, without spin–orbit coupling. The plasma frequency is Drude's, unscreened. All electrons are taken to have one mean free path λ, which isn't calculated. Correlations that make electrons heavier are left out."], "structure": {"cell": {"a": 9.115, "b": 4.011, "c": 5.745, "beta": 108.73}, "sites": [["Cu", "2a", 0, 0, 0], ["Ag", "2c", 0, 0, 0.5], ["Au", "4i", 0.3331, 0, 0.1639], ["Au", "4i", 0.3402, 0, 0.6771]], "relaxed_in": "r²SCAN", "starting_structure": "a calculated one from the Alexandria database"}, "values": {"plasma_frequency_eV": 7.9, "rms_fermi_velocity_1e5_m_per_s": 12.4, "resistivity_times_mean_free_path_1e-16_ohm_m2": 10.1, "lowest_plasma_frequency_eV": 7.57, "highest_plasma_frequency_eV": 8.41, "resistivity_times_mean_free_path_along_best_axis_1e-16_ohm_m2": 9.03, "resistivity_times_mean_free_path_along_worst_axis_1e-16_ohm_m2": 10.9}, "ground_state": {"method": "r²SCAN", "program": "dft", "energy_above_hull_meV_per_atom": 29, "magnetic_order": "none"}, "notes_on_the_results": {"notes": ["The plasma frequency is 8.41 eV at 3° from a, 7.69 at 3° from the normal to the ab plane and 7.57 along b, with a root mean square of 7.90. On their own k-mesh, these sums have 0.26 states per eV and atom at the Fermi level.", "The resistivity times λ is 9.03 × 10⁻¹⁶ Ω m² at 2° from a, 10.6 at 2° from the normal to the ab plane and 10.9 along b, with a harmonic mean of 10.1."]}, "run_times": {"this_property": ["r²SCAN single point with band energies (6 atoms, 480 k-points, bands at 216 k-points): 23 s on 4 vCPUs (AMD EPYC).", "r²SCAN single point with band energies, 20 runs (6 atoms, 480 k-points): from 9 s (bands at 320 k-points) to 21 s (bands at 756 k-points) on 16 vCPUs (AMD EPYC), summing to 5.0 min.", "BoltzTraP2, band interpolation and Boltzmann transport, 3 runs (6 atoms, 4 bands): from 8 s (216 irreducible k-points) to 16 s (1,513 irreducible k-points) on 4 vCPUs (Intel Xeon), summing to 33 s.", "BoltzTraP2, band interpolation and Boltzmann transport, 2 runs (6 atoms, 4 bands): 48 s (4,521 irreducible k-points) and 6.8 min (12,178 irreducible k-points) on 32 vCPUs.", "Together these used 5.4 vCPU-hours."]}}